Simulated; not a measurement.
{"formula": "YSF", "space_group": "P4/nmm", "property": "point defect", "of": {"defect": "Cl on S's site"}, "method": {"name": "r²SCAN supercell at one k-point, searched from several starting structures in PBEsol, relaxed in VASP, given its energies by single points in our DFT code, corrected for its size, and set against HSE06's band edges", "program": "VASP 6.6.1 for the supercells' structures, with our DFT code for their energies, our DFT code for the band edges and the permittivity, and pydefect 0.10.1 for the correction", "known_error": "Twenty donors' levels were 0.15 eV from measured ones on average, but the seven deeper than 0.1 eV were 0.4 off and the worst 1.4; formation energies were 0.5 eV off for Schottky and Frenkel pairs, nearly all in halides, and a like calculation of neutral oxygen vacancies was 0.8 eV off. All those tests but the oxygen vacancies' had VASP's energies for the supercells, and not our DFT code's. The cells weren't relaxed again in our DFT code, which would usually change the energies only slightly."}, "notes": ["Charges from +1 to −1 were calculated, in a supercell of 48 atoms whose images lie 10.2 Å apart. There, at one mean-value k-point, away from Γ, VASP relaxed ten defect structures with PBEsol, and then, with r²SCAN, the best at each charge that the defect held. A relaxation stops, often at its first step in the second functional, once it is predicted to gain under 4 meV more in the first or 8 meV in the second, and that gain is counted. One that runs out of steps may have up to 50 meV left. The size correction (after Kumagai and Oba) uses a static permittivity of 14.4 to 16.1 by axis.", "Only the nearest neighbours are listed, so longer bonds may be left out.", "The remaining notes are on the crystal's structure and ground state.", "The gap in r²SCAN is typically 20 to 30% too narrow, by our tests."], "caution": "Some of these results are doubtful; see the notes after them.", "structure": {"origin_choice": 2, "cell": {"a": 3.777, "c": 6.822}, "sites": [["Y", "2c", 0.25, 0.25, 0.227], ["S", "2c", 0.25, 0.25, 0.6457], ["F", "2a", 0.75, 0.25, 0]], "relaxed_in": "r²SCAN", "starting_structure": "a calculated one from the Materials Project"}, "values": {"host_band_gap_eV": 2.28, "stable_charges": [1, 0], "further_charges_may_be_stable": true, "transition_levels": [{"charges": "+1/0", "above_valence_band_eV": 2.26, "below_conduction_band_eV": 0.02, "kind": "shallow donor"}], "formation_energy_with_fermi_level_at_valence_band_top_eV": {"+1": -2.3, "0": -0.04}, "formation_energy_with_fermi_level_in_mid_gap_eV": -1.16, "growth_for_these_energies": {"favours_the_defect": "most", "chemical_potentials_from_elements_at_0_K_eV": {"Cl": -2.95, "S": -2.96}, "in_equilibrium_with": ["solid YF₃ from the Materials Project", "solid YCl₃ from the Materials Project", "solid Y₅S₆ from Alexandria"]}}, "ground_state": {"method": "r²SCAN", "program": "our DFT code", "energy_above_hull_meV_per_atom": 0, "magnetic_order": "none"}, "notes_on_the_results": {"notes": ["Aligned by the mean electrostatic potential, HSE06's valence-band top lies 0.38 eV below r²SCAN's, and its conduction-band bottom 0.12 eV above r²SCAN's, whose gap is 1.78 eV with the supercell's settings. Unless it is said below, a deep level stays put while those edges move, so its depth changes by that edge's shift.", "The formation energies and levels are from single points in our DFT code with r²SCAN, at the same k-point, on the structures that VASP relaxed: the perfect cell's and the defect's at a charge of +1. The elements' energies are our DFT code's too, as the chemical potentials are. The structures, the spins, the orbitals that decide which states count and the band masses are VASP's. So are r²SCAN's own gap and band edges above.", "The level (+1/0) is shallow: no deeper state of its electron was found by a search that began in PBEsol, and a hydrogen-like model with a calculated band mass of 0.41 free-electron masses binds it by roughly 0.023 eV.", "At a charge of +1, it has 5 Y at 2.88 to 2.98 Å, 4 F at 3.00 Å and 4 S at 3.31 Å, where S had 5 Y at 2.81 to 2.86 Å, 4 F at 3.07 Å and 4 S at 3.33 Å.", "At a charge of −1 the extra electrons spread widely from each of the search's usual starting structures that settled in PBEsol, whose conduction band lies too low. So four distorted starting structures were relaxed again at a k-point where that band lies 0.84 eV higher. None gave a settled structure with those electrons localised in the gap. A DX centre isn't ruled out.", "Cl₂ and F₂ are taken as no richer than at 1000 K and 1 bar, and all else is at 0 K. When neutral it costs about nothing, so it mixes freely with the host.", "The remaining notes are on the crystal's structure and ground state.", "Only estimates put some other structures of this formula higher, so one may still be lower. They rest partly on a stored DFT result in our DFT code's r²SCAN, and partly on a structure that a learned potential relaxed, and DFT didn't."]}, "run_times": {"this_property": ["Our DFT code, r²SCAN single point, 3 runs: from 4 s (6 atoms, 100 k-points) to 25 s (48 atoms, 1 k-point, charged cell) on 4 vCPUs, summing to 41 s.", "Our DFT code, HSE06 single point (6 atoms, 108 k-points): 10 s on 16 vCPUs (AMD EPYC).", "Our DFT code, r²SCAN single point with band energies (6 atoms, 216 k-points, bands at 4 k-points): 6 s on 4 vCPUs (AMD EPYC).", "Our DFT code, r²SCAN DFPT Γ-point phonons, permittivity and Born charges with their ground state (6 atoms, 150 k-points, further k-points of its own for the field's response): 30 s on 4 vCPUs (AMD EPYC).", "pydefect, finite-size charge corrections, 9 runs: 2 to 3 s each on 4 vCPUs (AMD EPYC), summing to 20 s.", "Its runs, timed or not, include those on the perfect crystal, and any on an element, but not those behind its hull of competing phases."]}}